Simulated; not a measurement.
{"formula": "Ag2In4Sn", "space_group": "Cm", "property": "Bader charges", "method": {"name": "r²SCAN, with Bader's analysis of the density", "program": "our DFT code", "known_error": "In our tests on over 100 crystals, our DFT code's and VASP's mean charges of an element differed by 0.01 e in the median, and by about 0.3 e at most, in perchlorates, where our DFT code's match a calculation with all the electrons."}, "notes": ["Sites are numbered by element in the order of the structure's list, and are given only where an element's atoms differ by 0.05 e or more.", "A Bader charge is not an oxidation state: in a salt it's usually smaller, and in an alloy it also counts how the atoms share the space.", "Our own script averages the atoms' charges, and gives any maximum of the density on a bond between two like atoms of a non-metal or metalloid to those atoms.", "Electrons between the atoms, as in an electride, count as an atom's unless the density has a maximum there.", "The values leave out spin–orbit coupling.", "The remaining notes are on the crystal's structure and ground state.", "r²SCAN puts grey tin, the reference for Sn, about 0.1 eV per atom too far below white tin, the metal (against the real difference in Mehl et al., arXiv:2010.07168). So a metal's formation energy can be about 0.1 eV too high for each Sn atom, as our fit to measured intermetallics also finds, with a wide scatter. That changes its energy above the hull only where elemental Sn is a competing phase."], "caution": "The crystal's structure or ground state is in some doubt; see the notes after the results.", "values": {"mean_charges_e": {"Ag": -0.36, "In": 0.22, "Sn": -0.14}, "charges_of_unlike_sites_e": {"Ag1": -0.28, "Ag2": -0.42, "Ag3": -0.38, "In1": 0.28, "In2": 0.24, "In3": 0.24, "In4": 0.19, "In5": 0.25, "In6": 0.14, "Sn1": -0.07, "Sn2": -0.21}, "mean_basin_volumes_Å3": {"Ag": 22.5, "In": 25.5, "Sn": 28.9}}, "structure": {"cell": {"a": 11.501, "b": 8.643, "c": 7.678, "beta": 112.76}, "sites": [["Ag", "2a", 0, 0, 0], ["Ag", "2a", -0.033, 0, 0.3484], ["Ag", "4b", 0.094, 0.2841, -0.093], ["In", "2a", 0.1206, 0, 0.7368], ["In", "2a", 0.2103, 0, 0.3555], ["In", "2a", 0.6916, 0, 0.2216], ["In", "2a", 0.7183, 0, 0.7269], ["In", "4b", 0.3589, 0.2524, 0.0803], ["In", "4b", 0.3754, 0.2831, 0.5568], ["Sn", "2a", 0.3921, 0, 0.8221], ["Sn", "2a", 0.4803, 0, 0.3622]], "relaxed_in": "r²SCAN", "starting_structure": "a calculated one from the Alexandria database"}, "ground_state": {"method": "r²SCAN", "program": "our DFT code", "energy_above_hull_meV_per_atom": 119, "magnetic_order": "none"}, "notes_on_the_results": {"notes": ["The remaining notes are on the crystal's structure and ground state.", "The crystal's relaxation moved far from the starting structure."]}, "run_times": {"this_property": ["Our DFT code, r²SCAN single point with Bader charges (14 atoms, 245 k-points): 35 s on 16 vCPUs (Intel Xeon)."]}}